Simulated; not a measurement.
{"formula": "CrMo2Se4S2", "space_group": "Pc", "property": "phonon spectrum", "method": {"name": "harmonic phonons by finite displacements in r²SCAN+rVV10", "program": "The DFT code for the forces and phonopy 4.13 for the interpolation, with our own scripts for the force constants and sums", "known_error": "In our tests on crystals that r²SCAN makes magnetic metals, the highest optical frequency at Γ, without any longitudinal shift, was typically 4% from the measured one and at worst 19% (12 crystals), but it gave a stable ferromagnet (hcp Co) a large imaginary mode in two programs."}, "notes": ["The force constants are from frozen waves at 8 distinct wavevectors, on a superlattice that is at least 6 Å across. The softest waves were calculated again with more k-points.", "The electrons are smeared by 0.15 eV, which weakens any anomaly that comes from the Fermi surface.", "The sums over the modes are given whether or not the crystal survives to each temperature, and leave out anharmonicity, thermal expansion, the electrons' part and the spins' part.", "The k-points can move a metal's low modes far: in our tests a denser mesh raised one by half in one metal, and made a large imaginary one real in another.", "An instability that the Fermi surface causes between the calculated wavevectors could be missed, as could a weak one to a uniform strain.", "The Debye temperature is that of a Debye spectrum with the same mean frequency, and can lie far from the usual one, which rests on the sound waves.", "Wavevectors q are in the reciprocal axes of the conventional cell.", "The remaining notes are on the crystal's structure and ground state.", "Without a U, r²SCAN+rVV10 can turn an insulating sulfide or selenide with moments into a metal, as r²SCAN did GaV₄S₈ in our tests, though most such metals had no gap in HSE06 either.", "r²SCAN+rVV10 can give a metal moments that are too large, or that the real one lacks, and can choose the wrong order."], "caution": "Some of these results are doubtful; see the notes after them.", "values": {"has_imaginary_modes": null, "highest_frequency_cm-1": 410, "optical_frequencies_at_gamma_cm-1": [22, 22, 29, 29, 35, 50, 112, 114, 140, 144, 157, 159, 162, 164, 167, 170, 170, 170, 170, 188, 189, 208, 212, 224, 224, 229, 230, 239, 244, 246, 271, 275, 283, 283, 291, 291, 291, 291, 300, 301, 302, 302, 324, 334, 347, 348, 350, 352, 369, 376, 410], "frequencies_at_zone_boundary_cm-1": {"q = (1/2, 0, 0)": [12, 12, 15, 15, 20, 26, 30, 30, 52, 112, 114, 140, 144, 157, 159, 161, 164, 168, 170, 170, 170, 170, 188, 189, 208, 212, 224, 224, 229, 229, 239, 244, 246, 271, 275, 283, 283, 291, 291, 291, 291, 300, 301, 302, 302, 324, 334, 348, 350, 350, 351, 369, 376, 410], "q = (0, 0, 1/2)": [75, 75, 76, 76, 85, 85, 87, 87, 92, 92, 109, 109, 135, 135, 136, 136, 146, 146, 180, 180, 181, 181, 203, 203, 205, 205, 226, 226, 227, 227, 235, 235, 261, 261, 291, 291, 291, 291, 299, 299, 299, 299, 300, 300, 328, 328, 329, 329, 344, 344, 372, 372, 373, 373], "q = (1/2, 0, 1/2)": [75, 75, 76, 76, 85, 85, 87, 87, 92, 92, 109, 109, 135, 135, 137, 137, 146, 146, 180, 180, 181, 181, 203, 203, 205, 205, 226, 226, 227, 227, 235, 235, 261, 261, 291, 291, 291, 291, 299, 299, 299, 299, 300, 300, 328, 328, 329, 329, 344, 344, 372, 372, 373, 373], "q = (1/2, 1/2, 0)": [93, 129, 129, 133, 133, 136, 136, 138, 138, 148, 148, 149, 149, 158, 159, 167, 181, 198, 199, 201, 201, 201, 209, 209, 211, 211, 218, 218, 219, 219, 250, 251, 258, 272, 272, 276, 286, 286, 286, 286, 299, 299, 300, 300, 301, 301, 301, 301, 318, 324, 325, 328, 376, 381], "q = (0, 1/2, 0)": [93, 129, 129, 133, 133, 136, 136, 138, 138, 148, 148, 149, 149, 158, 159, 167, 181, 199, 199, 199, 201, 201, 209, 209, 212, 212, 218, 218, 219, 219, 250, 251, 258, 272, 272, 276, 286, 286, 286, 286, 299, 299, 300, 300, 301, 301, 301, 301, 318, 324, 325, 328, 376, 381], "q = (0, 1/2, 1/2)": [112, 112, 114, 114, 140, 140, 144, 144, 152, 152, 161, 161, 163, 163, 168, 168, 188, 188, 189, 189, 201, 201, 208, 208, 212, 212, 229, 229, 229, 229, 236, 236, 270, 270, 276, 276, 283, 283, 283, 283, 300, 300, 300, 300, 302, 302, 302, 302, 327, 327, 332, 332, 377, 377], "q = (1/2, 1/2, 1/2)": [112, 112, 114, 114, 140, 140, 144, 144, 152, 152, 161, 161, 163, 163, 168, 168, 188, 188, 189, 189, 200, 200, 209, 209, 212, 212, 229, 229, 229, 229, 236, 236, 270, 270, 276, 276, 283, 283, 283, 283, 300, 300, 301, 301, 302, 302, 302, 302, 327, 327, 332, 332, 377, 377]}, "dispersion_cm-1": {"(ζ, 0, 0)": {"ζ = 0": [0, 0, 0, 22, 22, 29, 29, 35, 50, 112, 114, 140, 144, 157, 159, 162, 164, 167, 170, 170, 170, 170, 188, 189, 208, 212, 224, 224, 229, 230, 239, 244, 246, 271, 275, 283, 283, 291, 291, 291, 291, 300, 301, 302, 302, 324, 334, 347, 348, 350, 352, 369, 376, 410], "ζ = 1/4*": [7, 7, 12, 19, 19, 30, 30, 32, 51, 112, 114, 140, 144, 157, 159, 161, 164, 167, 170, 170, 170, 170, 188, 189, 208, 212, 224, 224, 229, 229, 239, 244, 246, 271, 275, 283, 283, 291, 291, 291, 291, 300, 301, 302, 302, 324, 334, 348, 349, 350, 352, 369, 376, 410], "ζ = 1/2": [12, 12, 15, 15, 20, 26, 30, 30, 52, 112, 114, 140, 144, 157, 159, 161, 164, 168, 170, 170, 170, 170, 188, 189, 208, 212, 224, 224, 229, 229, 239, 244, 246, 271, 275, 283, 283, 291, 291, 291, 291, 300, 301, 302, 302, 324, 334, 348, 350, 350, 351, 369, 376, 410]}, "(0, ζ, 0)": {"ζ = 0": [0, 0, 0, 22, 22, 29, 29, 35, 50, 112, 114, 140, 144, 157, 159, 162, 164, 167, 170, 170, 170, 170, 188, 189, 208, 212, 224, 224, 229, 230, 239, 244, 246, 271, 275, 283, 283, 291, 291, 291, 291, 300, 301, 302, 302, 324, 334, 347, 348, 350, 352, 369, 376, 410], "ζ = 1/4*": [70, 72, 72, 74, 79, 91, 109, 109, 117, 136, 137, 145, 147, 166, 166, 168, 172, 179, 180, 185, 195, 196, 197, 198, 210, 211, 216, 216, 227, 228, 228, 250, 254, 256, 270, 286, 286, 291, 291, 294, 295, 297, 297, 301, 302, 312, 318, 327, 330, 333, 339, 378, 379, 382], "ζ = 1/2": [93, 129, 129, 133, 133, 136, 136, 138, 138, 148, 148, 149, 149, 158, 159, 167, 181, 199, 199, 199, 201, 201, 209, 209, 212, 212, 218, 218, 219, 219, 250, 251, 258, 272, 272, 276, 286, 286, 286, 286, 299, 299, 300, 300, 301, 301, 301, 301, 318, 324, 325, 328, 376, 381]}, "(0, 0, ζ)": {"ζ = 0": [0, 0, 0, 22, 22, 29, 29, 35, 50, 112, 114, 140, 144, 157, 159, 162, 164, 167, 170, 170, 170, 170, 188, 189, 208, 212, 224, 224, 229, 230, 239, 244, 246, 271, 275, 283, 283, 291, 291, 291, 291, 300, 301, 302, 302, 324, 334, 347, 348, 350, 352, 369, 376, 410], "ζ = 1/4*": [31, 39, 49, 52, 55, 62, 77, 79, 87, 106, 108, 118, 121, 138, 144, 159, 162, 169, 173, 174, 183, 183, 185, 187, 211, 214, 224, 225, 228, 235, 238, 240, 241, 273, 280, 286, 286, 291, 292, 294, 295, 300, 301, 310, 311, 326, 331, 343, 343, 346, 361, 364, 375, 399], "ζ = 1/2": [75, 75, 76, 76, 85, 85, 87, 87, 92, 92, 109, 109, 135, 135, 136, 136, 146, 146, 180, 180, 181, 181, 203, 203, 205, 205, 226, 226, 227, 227, 235, 235, 261, 261, 291, 291, 291, 291, 299, 299, 299, 299, 300, 300, 328, 328, 329, 329, 344, 344, 372, 372, 373, 373]}}, "density_of_states": {"bin_width_cm-1": 25, "percent_of_modes": [0, 1, 3, 4, 7, 9, 9, 9, 11, 6, 5, 13, 10, 7, 2, 3, 0]}, "mean_frequency_cm-1": 222, "mean_frequency_by_element_cm-1": {"Cr": 244, "Mo": 237, "Se": 193, "S": 256}, "debye_temperature_of_the_mean_frequency_K": 427, "widest_gap_cm-1": 0, "zero_point_energy_meV_per_atom": 41.4, "vibrational_free_energy_meV_per_atom": {"50 K": 41, "100 K": 39, "200 K": 25, "298 K": 2, "600 K": -111, "1000 K": -319}, "vibrational_entropy_J_per_K_mol_atoms": {"50 K": 1.8, "100 K": 7.2, "200 K": 18.5, "298 K": 27.0, "600 K": 43.4, "1000 K": 55.9}, "isochoric_heat_capacity_J_per_K_mol_atoms": {"50 K": 4.1, "100 K": 12.0, "200 K": 19.9, "298 K": 22.4, "600 K": 24.3, "1000 K": 24.7}, "isochoric_specific_heat_at_298_K_J_per_g_K": 0.324, "mean_on_site_force_constant_N_per_m": {"Cr": 217, "Mo": 363, "Se": 195, "S": 137}, "rms_displacement_along_one_axis_at_298_K_Å": null, "rms_displacement_along_one_axis_at_0_K_Å": null, "rms_displacement_by_axis_at_298_K_Å": null}, "structure": {"cell": {"a": 19.024, "b": 3.267, "c": 5.654, "beta": 95.69}, "sites": [["Cr", "2a", 0, 0.2468, 0], ["Mo", "2a", 0.3255, 0.25, 0.7762], ["Mo", "2a", 0.6719, 0.25, 0.5584], ["Se", "2a", 0.2373, 0.2499, 0.4134], ["Se", "2a", 0.4137, 0.25, 0.4722], ["Se", "2a", 0.5838, 0.25, 0.8624], ["Se", "2a", 0.7602, 0.2498, 0.9213], ["S", "2a", 0.0749, 0.2537, 0.6918], ["S", "2a", 0.9249, 0.2535, 0.6417]], "relaxed_in": "r²SCAN+rVV10", "starting_structure": "a calculated one from the Alexandria database"}, "ground_state": {"method": "r²SCAN+rVV10", "program": "dft", "energy_above_hull_meV_per_atom": 93, "magnetic_order": "antiferromagnetic"}, "notes_on_the_results": {"notes": ["No mode is imaginary at the wavevectors that were calculated. Between them the interpolation dips to 6i cm⁻¹ in a few modes, which is probably its own error.", "The zone's boundary is listed only where a wave doubles the cell. The softest mode there has 62% of its kinetic energy on Se and 38% on Mo, and moves the atoms mostly along b.", "The spectrum has no gap wider than 6 cm⁻¹.", "The displacements are unsettled and may be far off, and the sums at 50 to 200 K are less sure than the rest, since they rest on the longest waves, which the interpolation makes too soft.", "A mode at Γ or on the zone's boundary is too soft, beside the calculation's noise, to be sure of its frequency or that it's real.", "The forces are those of its calculated antiferromagnetic order at 0 K.", "The dispersion's lines are in the reciprocal axes of the conventional cell, and run from Γ up to the wave that doubles the primitive cell. A point with * is interpolated, which is least sure for the lowest branches, and can make a real mode imaginary. On a superlattice under 10 Å across, a low mode with * can be off by half or more, as one was in our test of HfVGe. Here the interpolation may well make the lowest modes too soft.", "The remaining notes are on the crystal's structure and ground state.", "The crystal's structure is within 0.1 Å of space group R3m.", "The crystal's relaxation began in space group P3m1 with 9 atoms in the primitive cell, and didn't keep that symmetry.", "The ground state's Fermi level lies about 0.8 eV below a gap of about 0.6 eV, with 4 holes between them for every 36 atoms."]}, "run_times": {"this_property": ["r²SCAN+rVV10 single point, 272 runs (spin-polarised): from 63 s (36 atoms, 72 k-points) to 9.4 min (72 atoms, 80 k-points) on 16 vCPUs (AMD EPYC), summing to 15 h.", "phonopy, phonon spectrum and thermal properties from given force constants (18 atoms): 2 s on 4 vCPUs (AMD EPYC).", "phonopy, phonon density of states from given force constants (18 atoms): 2 s on 4 vCPUs (AMD EPYC).", "phonopy, phonon dispersion from given force constants (18 atoms): 2 s on 4 vCPUs (AMD EPYC).", "Together these used 239 vCPU-hours."]}}